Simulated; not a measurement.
{"formula": "K3BiSe3", "space_group": "P2_13", "property": "band gap under pressure", "method": {"name": "r²SCAN+rVV10, from cells of slightly less and more volume with the shape and atoms relaxed, at 0 K", "program": "dft", "known_error": "In our tests of r²SCAN on nine mostly stiff crystals without moments, the gap's dE/d ln V was on average 1.0 eV from the measured one and its dE/dP 7 meV per GPa, though a soft crystal's error per GPa can be many times that."}, "notes": ["The slopes leave out spin–orbit coupling, which can change them.", "The remaining notes are on the crystal's structure and ground state.", "Without spin–orbit coupling, the gap in r²SCAN+rVV10 of a compound of Pb, Bi or Po can be far wider than the real one, as it is in PbTe and Bi₂Te₃.", "With spin–orbit coupling a gap in r²SCAN+rVV10 is usually too narrow, so it needn't be nearer the real one than the gap without."], "caution": "Some of these results are doubtful; see the notes after them.", "values": {"gap_slope_with_pressure_meV_per_GPa": -18.1, "gap_slope_with_log_volume_eV": 0.3, "least_direct_gap_slope_with_log_volume_eV": 0.26, "hydrostatic_bulk_modulus_GPa": 16.7}, "structure": {"cell": {"a": 9.685}, "sites": [["K", "4a", 0.0715, 0.0715, 0.0715], ["K", "4a", 0.3155, 0.3155, 0.3155], ["K", "4a", 0.8243, 0.8243, 0.8243], ["Bi", "4a", 0.538, 0.538, 0.538], ["Se", "12b", 0.0006, 0.2253, 0.3859]], "relaxed_in": "r²SCAN+rVV10", "starting_structure": "a measured one from the Crystallography Open Database"}, "ground_state": {"method": "r²SCAN+rVV10", "program": "dft", "energy_above_hull_meV_per_atom": 0, "band_gap_eV": 2.4, "band_gap_with_spin_orbit_eV": 2.02, "magnetic_order": "none"}, "notes_on_the_results": {"notes": ["With 2% less and more volume (steps of 0.02 in ln V), and the shape and atoms relaxed, the pressure changes by +0.35 and −0.32 GPa, which is a bulk modulus of 16.7 GPa.", "The r²SCAN+rVV10 gap changes by −7 meV when squeezed and by +5 meV when stretched, so dE/d ln V is 0.30 eV and dE/dP is −18.1 meV per GPa.", "The least direct gap changes by −6 meV when squeezed and by +4 meV when stretched, so its dE/d ln V is 0.26 eV and its dE/dP is −15.6 meV per GPa.", "A slope of under 1 eV in the volume is within the method's error, so even its sign is unsure.", "The remaining notes are on the crystal's structure and ground state.", "The ground state's band edges weren't searched for again with spin–orbit coupling, so its gap with that may be too wide."]}, "run_times": {"this_property": ["r²SCAN+rVV10 relaxation in a fixed cell, 3 runs (28 atoms, 54 k-points): from 37 s (5 steps) to 48 s (4 steps) on 16 vCPUs (AMD EPYC), summing to 2.1 min.", "r²SCAN+rVV10 single point with band energies, 3 runs (28 atoms, 3×3×3 k-mesh): from 38 s (bands at 29 k-points) to 49 s (bands at 28 k-points) on 16 vCPUs (AMD EPYC), summing to 2.1 min.", "Together these used 67 vCPU-minutes."]}}